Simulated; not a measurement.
{"formula": "BaAg2SnS4", "space_group": "I222", "property": "surface energy and band edges", "of": {"face": "(0 0 1)", "termination": "Ag, with 2 S at 0.13 Å beneath it as cut"}, "method": {"name": "r²SCAN on a slab, with HSE06 for the band edges that are marked so", "program": "dft", "known_error": "In our tests on ten faces, ionisation energies were on average 0.4 eV off in HSE06 and 0.8 in r²SCAN, and up to 1.1 and 1.7 too low (MgO), and seven faces' affinities 0.3 and 0.4 eV off on average, and up to 0.9 and 1.2; the surface energy is untested."}, "notes": ["The cut breaks 8.1 Ag–S (2.88 Å) and 8.1 Ba–S (3.34 Å) bonds per nm², for the two new faces together.", "The slab is bare and stoichiometric. A learned potential (PET-OMat) chose its cut and starting positions, from which r²SCAN relaxed it, with its middle held. A reconstruction may have been missed.", "The values leave out spin–orbit coupling.", "The remaining notes are on the crystal's structure and ground state.", "r²SCAN puts Cu's and Ag's filled d levels too high, so such a compound's gap is typically 0.6 to 1.1 eV too narrow, and can close."], "structure": {"cell": {"a": 6.862, "b": 7.232, "c": 8.188}, "sites": [["Ag", "4i", 0, 0, 0.3134], ["Ba", "2b", 0.5, 0, 0], ["Sn", "2d", 0, 0.5, 0], ["S", "8k", 0.2031, 0.3088, 0.1701]], "relaxed_in": "r²SCAN", "starting_structure": "a measured one from the Crystallography Open Database", "slab": {"atoms": 40, "thickness_A": 20.5, "surface_cell": {"a": 6.86, "b": 7.23, "gamma": 90.0}}}, "values": {"surface_energy_J_per_m2": 0.32, "ionisation_energy_eV": 4.81, "electron_affinity_eV": 4.0, "ionisation_energy_hse06_eV": 5.19, "electron_affinity_hse06_eV": 3.81, "gap_at_face_eV": 0.82, "tensile_surface_stress_averaged_over_directions_N_per_m": 0.8, "outer_atoms_move_out_from_slab_middle_A": {"Ag": -0.2}}, "ground_state": {"method": "r²SCAN", "program": "dft", "energy_above_hull_meV_per_atom": 0, "magnetic_order": "none"}, "run_times": {"this_property": ["The learned potential PET-OMat, first guess at the structure, which DFT may not use (8 atoms): 7 s on 4 vCPUs (Intel Xeon).", "The learned potential PET-OMat, screening and relaxations of candidate slabs, 3 runs (at most 128 atoms): from 79 s (1 face) to 5.9 min (12 faces) on 16 vCPUs (AMD EPYC), summing to 9.3 min.", "r²SCAN relaxation in a fixed cell, 6 runs (cell with vacuum): from 29 s (24 atoms, 12 k-points, 5 steps) to 1.8 min (64 atoms, 12 k-points, 6 steps) on 16 vCPUs (AMD EPYC), summing to 5.1 min.", "r²SCAN single point, 7 runs: from 23 s (8 atoms, 200 k-points) to 63 s (24 atoms, 20 k-points, cell with vacuum) on 4 vCPUs (AMD EPYC), summing to 5.2 min.", "r²SCAN single point, 5 runs (cell with vacuum): from 29 s (40 atoms, 20 k-points) to 59 s (64 atoms, 15 k-points) on 16 vCPUs (AMD EPYC), summing to 3.6 min.", "r²SCAN single point with band energies, 3 runs (cell with vacuum): from 58 s (40 atoms, 20 k-points, bands at 16 k-points) to 2.4 min (64 atoms, 15 k-points, bands at 14 k-points) on 16 vCPUs (AMD EPYC), summing to 4.3 min.", "r²SCAN single point with band energies, 2 runs (8 atoms, bands at 1 k-point): 16 s (96 k-points) and 17 s (108 k-points) on 4 vCPUs (AMD EPYC).", "HSE06 single point (8 atoms, 96 k-points): 12 s on 16 vCPUs (AMD EPYC).", "HSE06 single point, 2 runs (24 atoms, cell with vacuum): 7.2 min (9 k-points) and 8.2 min (6 k-points) on 16 vCPUs (AMD EPYC).", "HSE06 single point, unfinished (48 atoms, 6 k-points, cell with vacuum): 5.0 h on 16 vCPUs (AMD EPYC).", "Together these used 91 vCPU-hours.", "These runs were for 3 cuts of its faces together."]}}